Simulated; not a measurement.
{"formula": "Pd3PtSe4", "space_group": "P4_2/m", "property": "electric field gradients and quadrupole couplings", "method": {"name": "r²SCAN", "program": "dft", "known_error": "In our tests on 74 crystals, 83 quadrupole couplings of various elements lay typically 10% from the measured ones, and within 25% four times in five, though small ones can be far off."}, "notes": ["The gradients are for atoms at rest. Vzz is the tensor's principal value of largest size. A site's number counts its element's sites in the structure's order.", "Spin–orbit coupling is left out, which can move the gradients at and beside Pt. In our tests it moved some heavy elements' by next to nothing, and Bi's in Bi₂Se₃ by over half."], "caution": "The crystal's structure or ground state is in some doubt; see the notes after the results.", "structure": {"cell": {"a": 6.795, "c": 6.972}, "sites": [["Pd", "2e", 0, 0, 0.25], ["Pd", "4j", 0.4668, 0.2583, 0], ["Pt", "2c", 0, 0.5, 0], ["Se", "8k", 0.1918, 0.3093, 0.2284]], "relaxed_in": "r²SCAN", "starting_structure": "a calculated one, made by putting other elements into a structure from the Materials Project or the Crystallography Open Database and relaxing it with the learned potential PET-OMat"}, "values": {"sites": {"Pd1": {"Vzz_1e21_V_per_m2": null}, "Pd2": {"Vzz_1e21_V_per_m2": null}, "Pt": {"Vzz_1e21_V_per_m2": null}, "Se": {"Vzz_1e21_V_per_m2": -6.63, "asymmetry": 0.5, "Vzz_axis": "at 25° to its shortest bond (to Pt)"}}}, "ground_state": {"method": "r²SCAN", "program": "dft", "energy_above_hull_meV_per_atom": 1, "magnetic_order": "none"}, "notes_on_the_results": {"notes": ["In 10²¹ V/m², Vzz comes out as −5.28 (asymmetry 0.00) at Pd1, −6.09 (asymmetry 0.07) at Pd2 and +15.9 (asymmetry 0.65) at Pt. That isn't given as a value, since it's what is left of large parts that cancel, on which our codes have disagreed.", "By Löwdin's projections, Se's p orbital along the axis of Vzz holds 1.48 electrons, and the two across it 1.44 each on average. These counts move charge from anions to cations, so they compare only between sites with like neighbours, and to about 0.03 electron. In our tests an imbalance of under 0.2 electron followed the gradient poorly.", "The remaining notes are on the crystal's structure and ground state.", "The ground state's bands, in r²SCAN, touch or overlap only slightly, and that functional can close a real gap.", "Spin–orbit coupling takes the ground state's density of states at the Fermi level from 0.04 to 0.11 per eV per atom."]}, "run_times": {"this_property": ["r²SCAN single point with electric field gradients, 2 runs (16 atoms): 8 s (250 k-points) and 25 s (588 k-points) on 16 vCPUs (AMD EPYC).", "r²SCAN single point (16 atoms, 250 k-points): 15 s on 16 vCPUs (AMD EPYC).", "Together these used 13 vCPU-minutes."]}}